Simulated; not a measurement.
{"material": "amorphous Si₀.₆B₀.₄O₀.₇₂N₀.₇₂ on 4H-SiC", "family": "amorphous insulators on GaN and silicon carbide", "design": {"channel": "4H-SiC", "host": "Si", "guest": "B", "share": 0.4, "nitrogen": 0.5}, "what": "one cell of amorphous Si₀.₆B₀.₄O₀.₇₂N₀.₇₂", "formula": "B22N40O39Si33", "method": "Quenched from the melt with the learned potential PET-MAD, which also gave the vibrations, and relaxed with its cell in r²SCAN (our DFT code). The gap with vibrations is from one snapshot, so its difference from the gap at rest is noisy. A gap is at Γ. It passes over one filled level for every 20 anions, and up to as many empty ones that are spread over fewer than ten atoms. The optical permittivity is from r²SCAN in VASP.", "check_against_measurements": {"summary": "Barriers for holes were compared with 18 photoemission values from three groups, mostly of simple oxides on GaN. A change of insulator within one group's values was 0.63 eV off, against 1.03 eV for predicting no change, but among the metal oxides alone it was hardly better than predicting no change. Barriers for electrons failed the same check (1.6 eV off, no better than no change), and oxynitrides, the interface's own dipole and the other properties are unchecked.", "properties": {"barrier for holes": {"bar": "missed, with an error in a change of 0.63 eV, where 0.5 was allowed and predicting no change gives 1.03", "least_change_taken_as_resolved": "0.65 eV"}}, "failed": {"barrier for electrons": "an error in a change of 1.63 eV, against a bar of 0.50 and 1.60 for predicting no change"}}, "known_limit": "Against 12 measured cases on GaN and SiC, ten of this method's conduction edges were within about 0.8 eV, as often high as low. MgO's was about 3 eV too low, and that of an oxide of Al and Ti 1.5 eV too high. So a change in the barrier for electrons between insulators was no better than predicting none.", "caveats": ["By our own rule, a cell is partly crystallised if its cations' strongest Bragg peak is over half a perfect crystal's. Glassy ones have 0.15 to 0.4 of it, and some lie between.", "The hybrid's gaps of these glasses can miss those of real films by about 2 eV either way. Silica's is 9.9 eV against a measured 8.9 (Afanas'ev and Stesmans, 2000), and MgO's barriers on GaN are 2.3 eV for holes and 0.1 for electrons, against a measured 1.2 and 2.8 (Supardan and colleagues, 2019)."], "quench_ps": 13.8, "partly_crystallised": false, "density_g_cm3": 2.267, "optical_permittivity_zz": 2.77, "gap_ev": {"r2scan": 4.47, "hse06": 5.379, "dielectric_dependent_pbe0": 7.139, "dielectric_dependent_pbe0_with_vibrations": 6.919}, "cations": {"B": {"anions_around": 2.864, "median_bond_angstrom": 1.425}, "Si": {"anions_around": 3.97, "median_bond_angstrom": 1.697}}, "largest_force_left_ev_angstrom": 0.05, "structure_from_learned_potential": {"lattice_angstrom": [[11.987, 0.0, 0.0], [0.0, 11.987, 0.0], [0.0, 0.0, 11.987]], "sites_fractional": [["B", 0.3096, 0.9941, 0.472], ["O", 0.4481, 0.4888, 0.9724], ["O", 0.3491, 0.6717, 0.0686], ["B", 0.147, 0.4795, 0.12], ["N", 0.0597, 0.1926, 0.1998], ["O", 0.724, 0.3518, 0.5795], ["N", 0.7449, 0.9414, 0.6375], ["O", 0.2518, 0.1508, 0.3021], ["Si", 0.4991, 0.3636, 0.9969], ["Si", 0.4247, 0.7635, 0.1381], ["N", 0.2336, 0.0019, 0.5481], ["Si", 0.1265, 0.6106, 0.2855], ["B", 0.7657, 0.3378, 0.3131], ["O", 0.7963, 0.0725, 0.0248], ["O", 0.6703, 0.351, 0.7867], ["N", 0.7589, 0.9989, 0.3916], ["Si", 0.0455, 0.1138, 0.8628], ["B", 0.8192, 0.6898, 0.2398], ["N", 0.2359, 0.9686, 0.0073], ["O", 0.6383, 0.7981, 0.9758], ["Si", 0.7496, 0.7589, 0.8859], ["O", 0.546, 0.2876, 0.4788], ["O", 0.0817, 0.9974, 0.1377], ["B", 0.1722, 0.5484, 0.5998], ["Si", 0.571, 0.6606, 0.5265], ["N", 0.5123, 0.986, 0.6826], ["O", 0.3947, 0.045, 0.1682], ["Si", 0.6834, 0.0509, 0.0969], ["Si", 0.1282, 0.1951, 0.3297], ["B", 0.5182, 0.8266, 0.9431], ["N", 0.5228, 0.272, 0.8951], ["O", 0.0249, 0.7557, 0.8142], ["N", 0.2586, 0.566, 0.335], ["N", 0.3535, 0.8255, 0.6302], ["O", 0.612, 0.3805, 0.0701], ["O", 0.99, 0.2102, 0.7826], ["B", 0.614, 0.2575, 0.8167], ["N", 0.3977, 0.0669, 0.926], ["Si", 0.42, 0.9009, 0.7332], ["O", 0.1177, 0.5847, 0.1527], ["Si", 0.3736, 0.0997, 0.2903], ["O", 0.0076, 0.9872, 0.8255], ["N", 0.4901, 0.8069, 0.831], ["B", 0.1174, 0.3712, 0.493], ["B", 0.2934, 0.3382, 0.0816], ["N", 0.8686, 0.4075, 0.2942], ["O", 0.0794, 0.7379, 0.2884], ["Si", 0.6356, 0.0442, 0.6801], ["B", 0.4637, 0.2855, 0.4013], ["N", 0.7564, 0.2427, 0.3884], ["O", 0.6295, 0.5408, 0.4881], ["O", 0.4015, 0.3056, 0.0734], ["Si", 0.3753, 0.5404, 0.0765], ["Si", 0.9224, 0.392, 0.162], ["Si", 0.0212, 0.7199, 0.6826], ["N", 0.1564, 0.3269, 0.3868], ["B", 0.5613, 0.5968, 0.1792], ["Si", 0.9829, 0.8645, 0.8833], ["B", 0.6469, 0.4255, 0.1674], ["O", 0.69, 0.1292, 0.2062], ["B", 0.0059, 0.0243, 0.4542], ["N", 0.7926, 0.6367, 0.9292], ["O", 0.4608, 0.1951, 0.3285], ["Si", 0.9073, 0.5181, 0.3766], ["N", 0.2609, 0.4546, 0.0887], ["B", 0.9173, 0.2971, 0.8026], ["N", 0.5578, 0.7144, 0.1633], ["N", 0.2833, 0.9448, 0.7725], ["Si", 0.6746, 0.2498, 0.5094], ["O", 0.6638, 0.9272, 0.1443], ["N", 0.0111, 0.1357, 0.002], ["B", 0.1976, 0.7332, 0.5543], ["B", 0.0528, 0.104, 0.1166], ["O", 0.2145, 0.2579, 0.0919], ["Si", 0.7364, 0.1146, 0.33], ["B", 0.8449, 0.3546, 0.0043], ["N", 0.8552, 0.2854, 0.9076], ["N", 0.0566, 0.5739, 0.6443], ["N", 0.4397, 0.6718, 0.4675], ["Si", 0.2307, 0.9005, 0.647], ["N", 0.8706, 0.5198, 0.5131], ["N", 0.6849, 0.7612, 0.7617], ["N", 0.4507, 0.8667, 0.0403], ["O", 0.5811, 0.0855, 0.0203], ["Si", 0.3334, 0.6881, 0.3742], ["O", 0.0389, 0.5362, 0.3572], ["N", 0.1994, 0.4497, 0.5341], ["O", 0.0182, 0.3603, 0.5452], ["N", 0.6945, 0.1282, 0.5757], ["O", 0.9253, 0.0373, 0.533], ["O", 0.8485, 0.6322, 0.3251], ["Si", 0.788, 0.0234, 0.5278], ["Si", 0.1282, 0.8416, 0.3616], ["N", 0.8664, 0.4671, 0.0454], ["N", 0.8535, 0.2823, 0.1039], ["Si", 0.3736, 0.9895, 0.0457], ["Si", 0.76, 0.8006, 0.6435], ["Si", 0.6677, 0.7957, 0.1199], ["O", 0.6584, 0.5386, 0.1834], ["N", 0.3759, 0.9812, 0.3766], ["O", 0.8477, 0.8525, 0.8989], ["Si", 0.8768, 0.1797, 0.0094], ["Si", 0.9622, 0.4631, 0.6163], ["O", 0.4627, 0.5352, 0.1838], ["O", 0.3866, 0.3723, 0.3945], ["O", 0.8916, 0.7515, 0.6481], ["N", 0.8939, 0.3906, 0.7258], ["O", 0.0563, 0.865, 0.9968], ["O", 0.7371, 0.5385, 0.682], ["Si", 0.2649, 0.4313, 0.4043], ["N", 0.2233, 0.7639, 0.4414], ["Si", 0.7533, 0.4055, 0.6988], ["Si", 0.3847, 0.6941, 0.6038], ["N", 0.2548, 0.635, 0.6042], ["B", 0.1264, 0.939, 0.0477], ["B", 0.1118, 0.2817, 0.1364], ["O", 0.6724, 0.3572, 0.2531], ["N", 0.6241, 0.1373, 0.7976], ["Si", 0.7467, 0.5791, 0.5515], ["N", 0.7066, 0.7183, 0.5373], ["N", 0.1228, 0.8021, 0.622], ["B", 0.5651, 0.7436, 0.7519], ["O", 0.0564, 0.1179, 0.4117], ["B", 0.3205, 0.8925, 0.307], ["N", 0.0659, 0.3916, 0.1362], ["B", 0.8317, 0.56, 0.9902], ["Si", 0.2671, 0.032, 0.8782], ["N", 0.366, 0.7859, 0.2671], ["N", 0.5157, 0.677, 0.6624], ["N", 0.7917, 0.7469, 0.1535], ["O", 0.2111, 0.9153, 0.2829], ["O", 0.1783, 0.1293, 0.849], ["O", 0.0327, 0.9177, 0.4157], ["Si", 0.5234, 0.1284, 0.9047]]}, "structure_after_r2scan": {"lattice_angstrom": [[11.93, -0.107, 0.062], [-0.107, 11.931, -0.042], [0.062, -0.042, 12.089]], "sites_fractional": [["B", 0.3104, 0.9997, 0.4724], ["O", 0.4487, 0.488, 0.9747], ["O", 0.3489, 0.6707, 0.0711], ["B", 0.1447, 0.4801, 0.1205], ["N", 0.0548, 0.1929, 0.1988], ["O", 0.7192, 0.3512, 0.5839], ["N", 0.7478, 0.942, 0.6385], ["O", 0.2516, 0.1538, 0.2916], ["Si", 0.4971, 0.3622, 0.9992], ["Si", 0.4257, 0.7637, 0.1394], ["N", 0.236, 0.0061, 0.5505], ["Si", 0.127, 0.6094, 0.2875], ["B", 0.759, 0.3372, 0.3132], ["O", 0.7992, 0.0702, 0.0226], ["O", 0.6716, 0.3565, 0.7927], ["N", 0.7609, 0.9979, 0.3934], ["Si", 0.0495, 0.1162, 0.8634], ["B", 0.8198, 0.6892, 0.2386], ["N", 0.2366, 0.968, 0.0087], ["O", 0.6385, 0.7934, 0.9751], ["Si", 0.7485, 0.7574, 0.8835], ["O", 0.5425, 0.2841, 0.4821], ["O", 0.0798, 0.9975, 0.136], ["B", 0.1719, 0.5486, 0.5967], ["Si", 0.5712, 0.6597, 0.5266], ["N", 0.5183, 0.9828, 0.6958], ["O", 0.3978, 0.0431, 0.1687], ["Si", 0.6868, 0.0494, 0.0966], ["Si", 0.1282, 0.1965, 0.3245], ["B", 0.5171, 0.8229, 0.9438], ["N", 0.524, 0.271, 0.8978], ["O", 0.0243, 0.7554, 0.8128], ["N", 0.259, 0.5678, 0.3368], ["N", 0.3553, 0.8279, 0.6318], ["O", 0.6083, 0.3774, 0.0742], ["O", 0.9958, 0.2119, 0.7831], ["B", 0.6177, 0.26, 0.8213], ["N", 0.4017, 0.0642, 0.9281], ["Si", 0.4207, 0.898, 0.7391], ["O", 0.1185, 0.5855, 0.1555], ["Si", 0.3736, 0.1026, 0.2879], ["O", 0.011, 0.9881, 0.8257], ["N", 0.4877, 0.8012, 0.8333], ["B", 0.1167, 0.3702, 0.49], ["B", 0.2879, 0.3369, 0.0783], ["N", 0.8615, 0.4086, 0.2917], ["O", 0.0789, 0.736, 0.294], ["Si", 0.6405, 0.0444, 0.6851], ["B", 0.4639, 0.2879, 0.4017], ["N", 0.7519, 0.2428, 0.3898], ["O", 0.6276, 0.5387, 0.4895], ["O", 0.3959, 0.3031, 0.0719], ["Si", 0.3744, 0.5393, 0.078], ["Si", 0.9166, 0.3946, 0.1596], ["Si", 0.0217, 0.7205, 0.6817], ["N", 0.1583, 0.3273, 0.3843], ["B", 0.5595, 0.5948, 0.1807], ["Si", 0.9835, 0.8646, 0.8823], ["B", 0.6415, 0.4225, 0.1714], ["O", 0.6975, 0.1252, 0.2073], ["B", 0.0082, 0.0249, 0.4538], ["N", 0.7908, 0.634, 0.9226], ["O", 0.4608, 0.2003, 0.3253], ["Si", 0.9042, 0.5183, 0.3746], ["N", 0.2583, 0.4536, 0.0888], ["B", 0.9191, 0.2962, 0.8002], ["N", 0.5579, 0.7123, 0.1628], ["N", 0.2836, 0.9451, 0.7744], ["Si", 0.6716, 0.2485, 0.5118], ["O", 0.6671, 0.9245, 0.1414], ["N", 0.0129, 0.1382, 0.0017], ["B", 0.1979, 0.7361, 0.5531], ["B", 0.0512, 0.1038, 0.1157], ["O", 0.2056, 0.2579, 0.084], ["Si", 0.7379, 0.1128, 0.3316], ["B", 0.8445, 0.3554, 0.0004], ["N", 0.8576, 0.2846, 0.9049], ["N", 0.0555, 0.5743, 0.641], ["N", 0.4424, 0.6767, 0.4666], ["Si", 0.2333, 0.904, 0.6478], ["N", 0.869, 0.5188, 0.5108], ["N", 0.6838, 0.7613, 0.7613], ["N", 0.4522, 0.8655, 0.0407], ["O", 0.5846, 0.0869, 0.0231], ["Si", 0.3353, 0.6917, 0.3746], ["O", 0.0373, 0.5328, 0.356], ["N", 0.1994, 0.449, 0.5328], ["O", 0.0152, 0.3592, 0.5395], ["N", 0.6943, 0.1269, 0.5768], ["O", 0.9272, 0.041, 0.5323], ["O", 0.8489, 0.6343, 0.3248], ["Si", 0.7895, 0.0243, 0.5286], ["Si", 0.1293, 0.8416, 0.364], ["N", 0.8648, 0.4691, 0.0424], ["N", 0.8495, 0.2837, 0.0995], ["Si", 0.3752, 0.9878, 0.0466], ["Si", 0.7613, 0.8005, 0.6443], ["Si", 0.6698, 0.7923, 0.1176], ["O", 0.6555, 0.536, 0.1882], ["N", 0.3744, 0.987, 0.3758], ["O", 0.8474, 0.8525, 0.8982], ["Si", 0.878, 0.1809, 0.0071], ["Si", 0.9609, 0.4618, 0.6121], ["O", 0.4595, 0.533, 0.185], ["O", 0.3897, 0.3762, 0.3965], ["O", 0.8924, 0.7516, 0.6478], ["N", 0.8946, 0.3888, 0.7233], ["O", 0.0546, 0.8644, 0.9952], ["O", 0.739, 0.5394, 0.6817], ["Si", 0.2665, 0.4328, 0.4046], ["N", 0.2262, 0.7684, 0.4425], ["Si", 0.7536, 0.4063, 0.7006], ["Si", 0.3849, 0.6962, 0.6026], ["N", 0.2538, 0.6372, 0.5999], ["B", 0.1253, 0.9382, 0.0476], ["B", 0.1038, 0.2822, 0.1325], ["O", 0.6644, 0.3535, 0.2564], ["N", 0.6311, 0.1396, 0.8015], ["Si", 0.746, 0.5777, 0.552], ["N", 0.7074, 0.7173, 0.5389], ["N", 0.1245, 0.8036, 0.6222], ["B", 0.5635, 0.7416, 0.7518], ["O", 0.0605, 0.1168, 0.4084], ["B", 0.3208, 0.8964, 0.3062], ["N", 0.0607, 0.3927, 0.1343], ["B", 0.8317, 0.561, 0.9857], ["Si", 0.2695, 0.0315, 0.8811], ["N", 0.3681, 0.7897, 0.268], ["N", 0.5142, 0.6761, 0.6613], ["N", 0.7926, 0.7424, 0.1509], ["O", 0.2109, 0.9146, 0.2823], ["O", 0.1837, 0.1308, 0.8523], ["O", 0.0334, 0.9167, 0.4187], ["Si", 0.5286, 0.1272, 0.9069]]}, "run_times": ["r²SCAN and HSE06 on the channel's crystal in our DFT code (8 atoms): 8 s on 16 vCPUs (Intel Xeon).", "melt, quench and vibrations of the glass with PET-MAD, 6 runs (134 atoms): 2,565 to 3,136 s each on 4 vCPUs (AMD EPYC).", "r²SCAN relaxation of the glass in our DFT code, 6 runs (134 atoms): 119 to 272 s each on 16 vCPUs (AMD EPYC).", "levels of the glass in our DFT code, once with HSE06 and twice with dielectric-dependent PBE0, 6 runs (134 atoms): 158 to 208 s each on 16 vCPUs (AMD EPYC).", "melt and quench of the insulator on the channel with PET-MAD, 10 runs (307 atoms): 1,135 to 2,115 s each on 16 vCPUs (AMD EPYC, Intel Xeon).", "r²SCAN relaxation of the stack in our DFT code, 10 runs (403 atoms): 185 to 526 s each on 16 vCPUs (AMD EPYC, Intel Xeon)."]}